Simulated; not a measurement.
{"title": "the dangling bond of (*Si)₂(*SiCl)Si• taking Cl from CH₃Cl, on Si(100)-(2×1), with one Cl on each dimer atom", "sort": "a dangling bond's halogenation", "process": "chemical etching, by neutral molecules or atoms in a vacuum, with no ions, light or solvent", "equation": "(*Si)₂(*SiCl)Si• + CH₃Cl(g) → (*Si)₂(*SiCl)SiCl + CH₃(g)", "notation": "A star marks an atom that is bound to the rest of the solid, a dot a dangling bond, and (g) one molecule or atom in the gas.", "surface": "Si(100)-(2×1), with one Cl on each dimer atom. On the reacting Si atom, Cl was taken off, which leaves a dangling bond.", "molecules": ["CH₃Cl, chloromethane"], "series": [{"series": "A dangling bond takes a halogen from a molecule (the surface: Si(100)-(2×1), with one Cl on each dimer atom; the site: 1; the atom's end groups: none; the atom's bonds to the solid: 3)", "what_changes": "the etchant", "here": "CH₃Cl"}, {"series": "A dangling bond takes a halogen from a molecule (the etchant: CH₃Cl; the atom's end groups: none; the atom's bonds to the solid: 3)", "what_changes": "the surface and its site", "here": "Si(100)-(2×1), with one Cl on each dimer atom; site 1; (*Si)₂(*SiCl)Si"}, {"series": "A dangling bond takes a halogen from a molecule (the etchant: CH₃X; the surface: Si(100)-(2×1), with one X on each dimer atom; the site: 1; the atom's end groups: none; the atom's bonds to the solid: 3)", "what_changes": "the halogen X", "here": "Cl"}], "method": {"slab": "The slab was cut from the bulk crystal, with 7 atomic layers and an H-capped back. The lowest 2 layers and their H are held. For this record DFT relaxed all but the 32 held atoms of the slab's 79 (Si₅₆H₁₆Cl₇), in a periodic cell of 10.87 by 10.87 Å at 90° (1.18 nm²) that is 27.5 Å high.", "dft": "Plane-wave PAW DFT, with a cutoff of 510 eV (around which the plane waves fade out), a 2×2 mesh of k-points shifted from Γ by 0.5 and 0.5 of a step, Gaussian smearing of 0.01 eV and a dipole correction. Each gas is one molecule in a box, at the same cutoff. Structures were converged on r²SCAN+rVV10's own forces, to 0.03 eV/Å unless a doubt says otherwise, by our optimiser, in which a learned potential only chooses the next point. Each energy is then a single point with a search for lower electronic states, magnetic ones included. The values in HSE06-D3(BJ), rev-vdW-DF2 and RPBE are such single points on r²SCAN+rVV10's structures, and not those methods' own minima or saddles. RPBE has no dispersion term, so can put a state that dispersion binds, as it does a large adsorbed molecule, far too high.", "search": "Paths were searched with the potential PET-MAD (PET-MAD-S 1.6, learned from r²SCAN without spin), with D3(BJ) added. From 1 choice of reacting atoms it relaxed 112 poses with the bonds half made, tried to climb from 16 of them to saddles, and drove the bonds from 10 other starts, and found 7 paths, repeats included. 2 of the lowest paths were then tried in DFT. The record gives one that runs downhill from the gas if there is one, and otherwise the lowest, preferring those without side reactions. Each saddle has a negative curvature in DFT, and was followed down on both sides. A lower path, or another reaction altogether, may exist. Any barrier between the gas and the path's start wasn't searched for in DFT. Beside those counts, a second search from 33 new starts, with another learned potential, offered DFT two further paths. The path that is given came from it. The lowest product was also sought by a second search, from new starts.", "clusters": "A value “on a cluster” is the slab's in HSE06-D3(BJ), plus the named method's less HSE06-D3(BJ)'s on CH12ClSi4, which is cut from each structure around the reacting atoms, with H on its 9 cut bonds. A gas is its own cluster. Those runs are the DFT code's, all-electron and scalar-relativistic, with the functionals in x2c-TZVPPall with added diffuse functions, and with no counterpoise correction. CCSD(T) is on restricted Hartree–Fock orbitals, with a frozen core and frozen natural orbitals, in x2c-TZVPPall, and MP2 adds the step to x2c-QZVPPall with diffuse functions, without extrapolating. Whatever the cluster leaves out, such as most of a molecule's binding by dispersion, stays the hybrid's. As a test of the cut, the change from r²SCAN+rVV10 to HSE06-D3(BJ) in the barrier differs by 0.05 eV between cluster and slab, or 23% of that value.", "zero_point_terms": "They are harmonic, from the vibrations of 9 atoms at and around the reacting bonds, with all the others held."}, "known_errors": ["For five abstractions of H from silanes and germane by H or Br atoms in the gas, whose measured activation energies are 0.03 to 0.22 eV, r²SCAN+rVV10 and HSE06-D3(BJ) gave no barrier, and CCSD(T) on r²SCAN+rVV10's paths was 67% too low, so all missed our mark.", "In a random 44 steps with a whole barrier, a harder search from another seed moved that by a mean 0.04 eV (3%), and lowered no highest saddle by over 0.05 eV, but in two it found only a barrier 0.3 or 0.5 eV (5 or 48%) higher. Of eight with a partial or stray path, it lowered one by 1.05 eV (75% of those barriers' mean). Of 11 with no barrier, it gave a saddle in one. ", "Energies are electronic ones, extrapolated to no smearing, with no zero-point, thermal or entropy terms and no spin–orbit coupling. They hold for this slab and coverage, and the slab's size wasn't varied for this case."], "doubts": ["Semilocal DFT spreads an unpaired electron too widely, which usually lowers a radical's barriers, and can remove them."], "reacting_bonds": {"mechanism_searched": "The reacting Si atom takes Cl from the molecule, whose rest leaves as a radical. Its taking H instead wasn't searched, and may be easier.", "site_and_mechanism": "directly", "bonds_to_form": ["Si49–Cl84"], "bonds_to_break": ["Cl84–C80"]}, "outcome": "One saddle was found on the path.", "values": [{"quantity": "barrier", "definition": "The energy of the saddle less that of the path's start.", "eV": {"r²SCAN+rVV10": 0.21, "CCSD(T) on a cluster": 0.51, "HSE06-D3(BJ)": 0.39, "rev-vdW-DF2": 0.21, "RPBE": 0.34, "ωB97M-V on a cluster": 0.54}, "agreement": "The slab's 3 methods with dispersion span 0.18 eV, or 86% of r²SCAN+rVV10's value.", "zero_point_term_to_add_eV": {"r²SCAN+rVV10": -0.06}}, {"quantity": "saddle's energy from the gas", "definition": "The energy of the saddle less that of the reactants apart. It's negative where the saddle lies below the gas's level.", "eV": {"r²SCAN+rVV10": -0.06, "CCSD(T) on a cluster": 0.24, "HSE06-D3(BJ)": 0.08, "rev-vdW-DF2": -0.07, "RPBE": 0.43, "ωB97M-V on a cluster": 0.25}, "agreement": "The slab's 3 methods with dispersion disagree on the sign, and span 0.15 eV. RPBE, without dispersion, has the opposite sign to r²SCAN+rVV10. CCSD(T) on a cluster has the opposite sign to r²SCAN+rVV10. ωB97M-V on a cluster has the opposite sign to r²SCAN+rVV10.", "zero_point_term_to_add_eV": {"r²SCAN+rVV10": -0.03}}, {"quantity": "reverse barrier", "definition": "The energy of the saddle less that of the path's end.", "eV": {"r²SCAN+rVV10": 0.61, "CCSD(T) on a cluster": 0.84, "HSE06-D3(BJ)": 0.63, "rev-vdW-DF2": 0.36, "RPBE": 0.51, "ωB97M-V on a cluster": 0.87}, "agreement": "The slab's 3 methods with dispersion span 0.27 eV, or 44% of r²SCAN+rVV10's value.", "zero_point_term_to_add_eV": {"r²SCAN+rVV10": 0.1}}, {"quantity": "largest rise", "definition": "Each method's own largest rise from one state to a later one, between the reactants and the products, among the states that it calculated. In r²SCAN+rVV10 it's from the path's start to the saddle.", "eV": {"r²SCAN+rVV10": 0.21, "CCSD(T) on a cluster": 0.51, "HSE06-D3(BJ)": 0.39, "rev-vdW-DF2": 0.21, "RPBE": 0.43, "ωB97M-V on a cluster": 0.54}, "agreement": "The slab's 3 methods with dispersion span 0.18 eV, or 86% of r²SCAN+rVV10's value.", "zero_point_term_to_add_eV": {"r²SCAN+rVV10": -0.06}}, {"quantity": "adsorption energy", "definition": "The energy of the path's start less that of the reactants apart. It's negative where the gas binds, before it reacts. Only places near the reacting sites were searched.", "eV": {"r²SCAN+rVV10": -0.27, "CCSD(T) on a cluster": -0.27, "HSE06-D3(BJ)": -0.31, "rev-vdW-DF2": -0.28, "RPBE": 0.09, "ωB97M-V on a cluster": -0.29}, "agreement": "The slab's 3 methods with dispersion agree on the sign, and span 0.04 eV, or 15% of r²SCAN+rVV10's value. RPBE, without dispersion, has the opposite sign to r²SCAN+rVV10.", "zero_point_term_to_add_eV": {"r²SCAN+rVV10": 0.03}}, {"quantity": "reaction energy", "definition": "The energy of the products apart less that of the reactants apart. It's negative where the step releases energy. The surface after was relaxed from this path's end, and may not be in its lowest form.", "eV": {"r²SCAN+rVV10": -0.56, "CCSD(T) on a cluster": -0.49, "HSE06-D3(BJ)": -0.42, "rev-vdW-DF2": -0.32, "RPBE": -0.13, "ωB97M-V on a cluster": -0.51}, "agreement": "The slab's 3 methods with dispersion agree on the sign, and span 0.24 eV, or 43% of r²SCAN+rVV10's value. RPBE, without dispersion, has the same sign as r²SCAN+rVV10.", "zero_point_term_to_add_eV": {"r²SCAN+rVV10": -0.17}}, {"quantity": "reaction energy before anything leaves", "definition": "The energy of the path's end less that of the reactants apart.", "eV": {"r²SCAN+rVV10": -0.67, "CCSD(T) on a cluster": -0.6, "HSE06-D3(BJ)": -0.55, "rev-vdW-DF2": -0.43, "RPBE": -0.08, "ωB97M-V on a cluster": -0.62}, "agreement": "The slab's 3 methods with dispersion agree on the sign, and span 0.24 eV, or 36% of r²SCAN+rVV10's value. RPBE, without dispersion, has the same sign as r²SCAN+rVV10.", "zero_point_term_to_add_eV": {"r²SCAN+rVV10": -0.13}}, {"quantity": "desorption energy of what leaves", "definition": "The energy of the products apart less that of the path's end. It includes the surface's relaxation afterwards, and no barrier to it was searched for.", "eV": {"r²SCAN+rVV10": 0.11, "CCSD(T) on a cluster": 0.11, "HSE06-D3(BJ)": 0.12, "rev-vdW-DF2": 0.11, "RPBE": -0.05, "ωB97M-V on a cluster": 0.11}, "agreement": "The slab's 3 methods with dispersion agree on the sign, and span 0.01 eV, or 9% of r²SCAN+rVV10's value. RPBE, without dispersion, has the opposite sign to r²SCAN+rVV10.", "zero_point_term_to_add_eV": {"r²SCAN+rVV10": -0.04}}], "rate_constants": {"about": "log₁₀ of rates in s⁻¹ over one saddle at one site, by harmonic transition-state theory. Each takes its method's energies, and r²SCAN+rVV10's quantum vibrations of the atoms that the zero-point terms cover, with those under 50 cm⁻¹ raised to that. The spread is that of the methods with dispersion. It isn't the whole error, since tunnelling, other paths, anharmonic motion and the other atoms' entropy are left out. None is given where a barrier is too low for the theory, or from a molecule that the method binds by under 3kT. They haven't been checked against measurements, and aren't rates of growth or etching.", "tables": [{"of": "From the gas over the saddle. It's for a free site and an ideal gas at 1 Torr, and holds while adsorbed molecules mostly desorb again. None is given where they would mostly fill the site.", "rates": [{"celsius": 25, "log10_per_second": {"r²SCAN+rVV10": 3.5, "CCSD(T) on a cluster": -1.6, "HSE06-D3(BJ)": 1.1, "rev-vdW-DF2": 3.7, "RPBE": -4.7, "ωB97M-V on a cluster": -1.7}, "spread_in_decades": 5.4}, {"celsius": 250, "log10_per_second": {"r²SCAN+rVV10": 3.2, "CCSD(T) on a cluster": 0.3, "HSE06-D3(BJ)": 1.8, "rev-vdW-DF2": 3.4, "RPBE": -1.5, "ωB97M-V on a cluster": 0.3}, "spread_in_decades": 3.1}, {"celsius": 600, "log10_per_second": {"r²SCAN+rVV10": 3.3, "CCSD(T) on a cluster": 1.6, "HSE06-D3(BJ)": 2.5, "rev-vdW-DF2": 3.4, "RPBE": 0.5, "ωB97M-V on a cluster": 1.6}, "spread_in_decades": 1.8}]}, {"of": "From the path's start over the saddle. The molecule can desorb instead, so this doesn't rank gases by how readily they react.", "rates": [{"celsius": 25, "log10_per_second": {"r²SCAN+rVV10": 9.4, "CCSD(T) on a cluster": 4.5, "HSE06-D3(BJ)": 6.3, "rev-vdW-DF2": 9.5, "RPBE": null, "ωB97M-V on a cluster": 3.9}, "spread_in_decades": 5.6}, {"celsius": 250, "log10_per_second": {"r²SCAN+rVV10": 10.7, "CCSD(T) on a cluster": 7.8, "HSE06-D3(BJ)": 8.9, "rev-vdW-DF2": 10.7, "RPBE": null, "ωB97M-V on a cluster": 7.5}, "spread_in_decades": 3.2}, {"celsius": 600, "log10_per_second": {"r²SCAN+rVV10": 11.4, "CCSD(T) on a cluster": 9.7, "HSE06-D3(BJ)": 10.3, "rev-vdW-DF2": 11.4, "RPBE": null, "ωB97M-V on a cluster": 9.5}, "spread_in_decades": 1.9}]}, {"of": "Backwards from the path's end over the saddle. The molecule can desorb instead, so this doesn't rank gases by how readily they react.", "rates": [{"celsius": 25, "log10_per_second": {"r²SCAN+rVV10": null, "CCSD(T) on a cluster": null, "HSE06-D3(BJ)": -0.7, "rev-vdW-DF2": null, "RPBE": null, "ωB97M-V on a cluster": null}}]}]}, "notes": ["A separate search over sites and conformers found no product of this equation alone that lies more than 0.05 eV below this path's."], "states": {"about": "All of these are r²SCAN+rVV10's, unless a key names another method. An atom's number is its place in the cell, and a bonded neighbour is any atom within about 1.3 times the sum of the covalent radii, which at a saddle can be a mere contact. Energies count from the surface before the step, with any arriving gas far away. An imaginary wavenumber is from DFT's curvature along a direction that the optimiser's model gave, so its size is a lower limit. Stiff vibrations are the harmonic ones above 1300 cm⁻¹, of the atoms around the reacting bonds alone. Bader's charges are left out where their basins were doubtful, and on a slab with covalent bonds between like atoms, where their signs can mislead. Löwdin's are on another scale, and are too positive by the electrons that their orbitals miss, as their mean shows. Atoms' moments are Hirshfeld's. A slab's gap and edges are those of the whole thin slab at its k-points, surface states and underside included, so they aren't the material's own. Those points omit Γ, so they can overstate even the slab's gap, and serve only to compare states. Where a molecule has no bound empty level, its LUMO is a state of its box. The dipole is the whole cell's, and is positive where its positive end is on top.", "in_order": [{"state": "the surface before the step", "is": "a minimum", "bonded_neighbours_Å": {"Si49": "Si41 2.34, Si48 2.34, Si52 2.40"}, "loewdin_charges_e": {"Si49": 0.06, "mean of all atoms": 0.04}, "moments_muB": {"cell": 1.0, "Si49": 0.6}, "gap_eV": {"r²SCAN+rVV10": 1.13, "HSE06-D3(BJ)": 1.47}, "band_edges_from_the_vacuum_eV": {"r²SCAN+rVV10": {"highest_filled": -6.07, "lowest_empty": -4.94}, "HSE06-D3(BJ)": {"highest_filled": -6.31, "lowest_empty": -4.85}}, "dipole_e_Å": -0.62}, {"state": "the arriving gas", "is": "a molecule of CH₃Cl", "lengths_Å": {"Cl84–C80": 1.78}, "stiff_vibrations_per_cm": [1375, 1478, 1480, 3066, 3168, 3169], "bonded_neighbours_Å": {"C80": "H83 1.09, H82 1.09, H81 1.09, Cl84 1.78", "Cl84": "C80 1.78"}, "loewdin_charges_e": {"C80": -0.39, "Cl84": -0.08, "mean of all atoms": 0.05}, "homo_lumo_gap_eV": {"r²SCAN+rVV10": 7.02, "HSE06-D3(BJ)": 7.53}}, {"state": "the path's start", "is": "a minimum", "energy_eV": -0.27, "lengths_Å": {"Si49–Cl84": 3.37, "Cl84–C80": 1.79}, "stiff_vibrations_per_cm": [1370, 1471, 1473, 3064, 3168, 3171], "bonded_neighbours_Å": {"Si49": "Si41 2.34, Si48 2.34, Si52 2.39", "C80": "H83 1.09, H82 1.09, H81 1.09, Cl84 1.79", "Cl84": "C80 1.79"}, "loewdin_charges_e": {"Si49": 0.06, "C80": -0.39, "Cl84": -0.05, "mean of all atoms": 0.04}, "moments_muB": {"cell": 1.0, "Si49": 0.54}, "gap_eV": {"r²SCAN+rVV10": 0.99, "HSE06-D3(BJ)": 1.33}, "dipole_e_Å": -0.4}, {"state": "the saddle", "is": "a saddle", "energy_eV": -0.06, "lengths_Å": {"Si49–Cl84": 2.36, "Cl84–C80": 2.03}, "angles_deg": {"C80–Cl84–Si49": 164}, "imaginary_wavenumber_per_cm": 331, "stiff_vibrations_per_cm": [1429, 1435, 3091, 3241, 3243], "bonded_neighbours_Å": {"Si49": "Si41 2.34, Si48 2.35, Si52 2.40, Cl84 2.36", "C80": "H83 1.08, H82 1.08, H81 1.08, Cl84 2.03", "Cl84": "C80 2.03, Si49 2.36"}, "loewdin_charges_e": {"Si49": 0.18, "C80": -0.41, "Cl84": -0.09, "mean of all atoms": 0.04}, "moments_muB": {"cell": 1.0, "Si49": 0.29, "C80": 0.29}, "gap_eV": {"r²SCAN+rVV10": 0.83, "HSE06-D3(BJ)": 1.09}, "dipole_e_Å": -0.31}, {"state": "the path's end", "is": "a minimum", "energy_eV": -0.67, "lengths_Å": {"Si49–Cl84": 2.06, "Cl84–C80": 3.57}, "stiff_vibrations_per_cm": [1399, 1402, 3110, 3289, 3293], "bonded_neighbours_Å": {"Si49": "Cl84 2.06, Si41 2.36, Si48 2.36, Si52 2.42", "C80": "H83 1.08, H81 1.08, H82 1.08", "Cl84": "Si49 2.06"}, "loewdin_charges_e": {"Si49": 0.37, "C80": -0.48, "Cl84": -0.19, "mean of all atoms": 0.04}, "moments_muB": {"cell": 1.0, "C80": 0.81}, "gap_eV": {"r²SCAN+rVV10": 1.22, "HSE06-D3(BJ)": 1.83}, "dipole_e_Å": -0.64}, {"state": "the surface after the step", "is": "a minimum", "lengths_Å": {"Si49–Cl84": 2.06}, "bonded_neighbours_Å": {"Si49": "Cl84 2.06, Si48 2.36, Si41 2.36, Si52 2.42", "Cl84": "Si49 2.06"}, "loewdin_charges_e": {"Si49": 0.37, "Cl84": -0.2, "mean of all atoms": 0.04}, "gap_eV": {"r²SCAN+rVV10": 1.5, "HSE06-D3(BJ)": 1.95}, "band_edges_from_the_vacuum_eV": {"r²SCAN+rVV10": {"highest_filled": -6.22, "lowest_empty": -4.71}, "HSE06-D3(BJ)": {"highest_filled": -6.55, "lowest_empty": -4.6}}, "dipole_e_Å": -0.66}, {"state": "the leaving gas", "is": "a molecule of CH₃", "stiff_vibrations_per_cm": [1402, 1403, 3115, 3294, 3295], "bonded_neighbours_Å": {"C80": "H83 1.08, H82 1.08, H81 1.08"}, "loewdin_charges_e": {"C80": -0.48, "mean of all atoms": 0.04}, "moments_muB": {"molecule": 1.0, "C80": 0.82}, "homo_lumo_gap_eV": {"r²SCAN+rVV10": 3.84, "HSE06-D3(BJ)": 4.4}}]}, "structures": {"about": "Positions in Å of the reacting groups and the atoms that hold them, with the vacuum along +z. The minima and saddles are r²SCAN+rVV10's. The slab is periodic in its plane, so two bonded atoms may be printed a cell apart.", "the path's start": "Si41 4.13 6.73 13.73; Si48 1.43 4.02 13.73; Si49 3.23 4.93 14.91; Si52 4.92 3.24 14.94; C80 2.65 7.16 18.96; H81 1.76 7.31 19.57; H82 3.54 7.13 19.58; H83 2.74 7.93 18.21; Cl84 2.50 5.58 18.14", "the saddle": "Si41 4.13 6.72 13.73; Si48 1.43 4.02 13.72; Si49 3.22 4.93 14.93; Si52 4.92 3.24 14.93; C80 2.60 6.83 18.79; H81 1.63 6.55 19.18; H82 3.45 6.51 19.38; H83 2.66 7.84 18.41; Cl84 2.76 5.70 17.11", "the path's end": "Si41 4.14 6.73 13.72; Si48 1.42 4.01 13.72; Si49 3.22 4.93 14.94; Si52 4.93 3.22 14.94; C80 2.73 7.92 19.44; H81 1.97 8.22 20.15; H82 3.55 7.29 19.76; H83 2.66 8.24 18.42; Cl84 2.73 5.44 16.87"}, "run_times": ["r²SCAN+rVV10 relaxation, with the learned potential PET-MAD choosing the steps, 8 runs (79 to 84 atoms): 41 to 319 s each on 16 vCPUs (AMD EPYC, Intel Xeon, Intel Xeon 6975P-C).", "r²SCAN+rVV10 single point, with a search for lower electronic states, 11 runs (79 to 84 atoms): 74 to 325 s each on 16 vCPUs (AMD EPYC, Intel Xeon, Intel Xeon 6975P-C).", "search for the step's paths with the learned potential PET-MAD and D3(BJ) (84 atoms): 1,289 s on 16 vCPUs (AMD EPYC).", "starts for a second search with the learned potential PET-MAD and D3(BJ) (84 atoms): 155 s on 8 vCPUs (AMD EPYC).", "searches for saddles and their ends with a learned potential, and not DFT (84 atoms): 63 s on one shared H100.", "single points on a second search's paths with the learned potential PET-MAD and D3(BJ) (84 atoms): 101 s on 4 vCPUs (AMD EPYC).", "r²SCAN+rVV10 relaxation of a molecule in the DFT code, with the learned potential PET-MAD choosing the steps, 3 runs (4 to 5 atoms): 14 to 36 s each on 8 vCPUs (AMD EPYC).", "r²SCAN+rVV10 single point of a molecule in the DFT code, with a search for lower electronic states, 3 runs (4 to 5 atoms): 18 to 69 s each on 8 vCPUs (AMD EPYC, Intel Xeon).", "r²SCAN+rVV10 search for saddles and their ends in the DFT code, with the learned potential PET-MAD choosing the steps (84 atoms): 2,407 s on 16 vCPUs (Intel Xeon 6975P-C).", "search for the lowest product with the learned potential PET-MAD and D3(BJ) (84 atoms): 123 s on 16 vCPUs (Intel Xeon).", "first guesses at the step's saddles with the learned potential PET-MAD and D3(BJ) (84 atoms): 184 s on 16 vCPUs (Intel Xeon).", "relaxations with a learned potential, and not DFT (80 atoms): 11 s on one shared H100.", "checks of the proposed structures with the learned potential PET-MAD and D3(BJ) (84 atoms): 30 s on 8 vCPUs (AMD EPYC).", "rev-vdW-DF2 single point of a molecule in the DFT code, with a search for lower electronic states, 2 runs (4 to 5 atoms): 15 to 21 s each on 8 vCPUs (AMD EPYC).", "RPBE single point of a molecule in the DFT code, with a search for lower electronic states, 2 runs (4 to 5 atoms): 9 to 15 s each on 8 vCPUs (AMD EPYC).", "HSE06-D3(BJ) single point of a molecule in the DFT code, with a search for lower electronic states, 2 runs (4 to 5 atoms): 23 to 51 s each on 8 vCPUs (Intel Xeon).", "rev-vdW-DF2 single point, with a search for lower electronic states (79 atoms): 71 s on 16 vCPUs (AMD EPYC).", "RPBE single point, with a search for lower electronic states (79 atoms): 48 s on 16 vCPUs (AMD EPYC).", "HSE06-D3(BJ) single point, with a search for lower electronic states (79 atoms): 17 s on one H200.", "rev-vdW-DF2 single points on 4 structures in the DFT code, with a search for lower electronic states (84 atoms): 294 s on 16 vCPUs (AMD EPYC).", "RPBE single points on 4 structures in the DFT code, with a search for lower electronic states (84 atoms): 197 s on 16 vCPUs (AMD EPYC 9R45).", "HSE06-D3(BJ) single points on 4 structures in the DFT code, with a search for lower electronic states (84 atoms): 1,582 s on 16 vCPUs (Intel Xeon 6975P-C).", "r²SCAN+rVV10 force constants by finite differences in the DFT code, 5 runs (79 to 84 atoms): 290 to 1,410 s each on 16 vCPUs (AMD EPYC, Intel Xeon, Intel Xeon 6975P-C).", "r²SCAN+rVV10 force constants by finite differences in the DFT code, 2 runs (4 to 5 atoms): 63 to 96 s each on 8 vCPUs (AMD EPYC).", "single points of a molecule or a capped cluster in HSE06-D3(BJ), ωB97M-V, r²SCAN+rVV10, in a triple-zeta basis, in the DFT code, 7 runs (4 to 18 atoms): 4 to 20 s each on 8 vCPUs (AMD EPYC).", "CCSD(T) of a molecule or a capped cluster in a triple-zeta basis, with MP2 in a quadruple-zeta one, in the DFT code, 4 runs (4 to 14 atoms): 5 to 158 s each on 8 vCPUs (AMD EPYC).", "CCSD(T) of a molecule or a capped cluster in a triple-zeta basis, with MP2 in a quadruple-zeta one, in the DFT code, 3 runs (18 atoms): 184 to 336 s each on 16 vCPUs (Intel Xeon)."]}